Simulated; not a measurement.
{"formula": "SnP2H8Br6", "space_group": "Fm-3m", "property": "effective masses", "method": {"name": "r²SCAN+rVV10 without spin–orbit coupling or phonons, as the bare bands' conductivity masses, averaged over each edge's carriers at 300 K", "program": "The DFT code and BoltzTraP2 26.3.1", "known_error": "We have no test on crystals of molecules, whose masses depend strongly on the functional, and whose real carriers often hop as small polarons."}, "notes": ["The distance to the next band is the least at one k-point, among the states within 0.1 eV of the edge.", "Spin–orbit coupling on its heavy atoms can change the masses markedly.", "Spin–orbit coupling splits a degenerate valence top, and in our tests on nine cubic crystals made the holes' density-of-states mass 1.8 times lighter."], "caution": "The crystal's structure or ground state is in some doubt; see the notes after the results.", "structure": {"cell": {"a": 10.971}, "sites": [["Sn", "4a", 0, 0, 0], ["P", "8c", 0.25, 0.25, 0.25], ["H", "32f", 0.3236, 0.3236, 0.3236], ["Br", "24e", 0.2395, 0, 0]], "relaxed_in": "r²SCAN+rVV10", "starting_structure": "a calculated one, made by putting other elements into a structure from the Materials Project or the Crystallography Open Database and relaxing it with the learned potential PET-OMat"}, "values": {"electron_mass_mₑ": 0.39, "electron_density_of_states_mass_mₑ": 0.37, "effective_density_of_conduction_states_at_300_K_per_cm3": 5.7e+18, "conduction_bottom_at": "Γ", "distance_to_the_next_conduction_band_eV": 3.25, "hole_mass_mₑ": 2.2, "hole_density_of_states_mass_mₑ": 7.5, "effective_density_of_valence_states_at_300_K_per_cm3": 5.1e+20, "valence_top_at": "Γ", "distance_to_the_next_valence_band_eV": 0.0}, "ground_state": {"method": "r²SCAN+rVV10", "program": "dft", "energy_above_hull_meV_per_atom": 0, "magnetic_order": "none"}, "notes_on_the_results": {"notes": ["Three bands meet at the valence top, to within 5 meV.", "The remaining notes are on the crystal's structure and ground state.", "In our tests on crystals of molecules, so narrow a gap in r²SCAN+rVV10 was typically 25 to 40% narrower than HSE06's, which may itself be too narrow."]}, "run_times": {"this_property": ["r²SCAN+rVV10 single point with band energies, 2 runs (17 atoms, 3×3×3 k-mesh): 8 s (bands at 7 k-points) and 9 s (bands at 16 k-points) on 4 vCPUs (Intel Xeon).", "r²SCAN+rVV10 single point with band energies, 4 runs (17 atoms, 3×3×3 k-mesh): from 8 s (bands at 157 k-points) to 14 s (bands at 84 k-points) on 16 vCPUs (Intel Xeon), summing to 46 s.", "BoltzTraP2, band interpolation and Boltzmann transport (17 atoms, 7 bands, 236 irreducible k-points): 9 s on 4 vCPUs (Intel Xeon).", "Together these used 14 vCPU-minutes."]}}